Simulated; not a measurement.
{"formula": "SrFe2Ga3", "space_group": "Cmcm", "property": "altermagnetism and spin splitting", "method": {"name": "r²SCAN", "program": "dft", "known_error": "Its classing of a given order agreed with a second analysis for all 137 antiferromagnets in our tests, so it is as sure as the calculated order and structure."}, "notes": ["The remaining notes are on the crystal's structure and ground state.", "r²SCAN puts the magnetic metals Cr, Fe and Co too low in energy beside many of their compounds, so one that has been made can seem unstable, most of all where that element is among its competing phases.", "r²SCAN can give a metal moments that are too large, or that the real one lacks, and can choose the wrong order."], "values": {"is_altermagnet": false, "largest_spin_moment_within_a_sphere_μB": 2.65, "best_other_order_less_best_altermagnet_meV_per_magnetic_atom": -403}, "structure": {"cell": {"a": 10.342, "b": 8.251, "c": 5.109}, "sites": [["Sr", "4c", 0, 0.1701, 0.25], ["Fe", "8e", 0.2943, 0, 0], ["Ga", "4c", 0, 0.5627, 0.25], ["Ga", "8g", 0.2, 0.7695, 0.25]], "relaxed_in": "r²SCAN", "starting_structure": "a calculated one from the Alexandria database"}, "ground_state": {"method": "r²SCAN", "program": "dft", "energy_above_hull_meV_per_atom": 104, "magnetic_order": "antiferromagnetic"}, "notes_on_the_results": {"notes": ["In the calculated order, spins are parallel out to 2.55 Å, and opposed in all of the Fe–Fe pairs at 4.23 Å and in all at 4.25 Å. The real crystal's pattern can be another.", "It isn't an altermagnet, since an inversion takes one spin's atoms to the other's, which makes the two spins' bands the same at every k-point. Of the orders that were searched, the best altermagnet lies 403 meV per Fe higher. That compares the best order of each sort on the structure and k-points of the search's rougher runs, and so leaves out what each gains by relaxing."]}}